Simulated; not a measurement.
{"formula": "C13H15BrF4N2", "space_group": "Cc", "property": "effective masses", "method": {"name": "r²SCAN+rVV10 without spin–orbit coupling or phonons, as the bare bands' conductivity masses, averaged over each edge's carriers at 300 K", "program": "The DFT code and BoltzTraP2 26.3.1"}, "notes": ["A carrier's mass is the harmonic mean over directions.", "The distance to the next band is the least at one k-point, among the states within 0.1 eV of the edge.", "A density-of-states mass gives the effective density of states at 300 K, and can lie under the conductivity mass where a band isn't parabolic.", "Values are capped at 50 mₑ. A heavier mass is only rough, and the interpolation's noise can make it far too light.", "Coordinates of k are in the reciprocal axes of the conventional cell.", "The remaining notes are on the crystal's structure and ground state.", "In a crystal of molecules, the gap in r²SCAN+rVV10 was typically 35 to 45% narrower than by G₀W₀ in our tests."], "structure": {"cell": {"a": 10.625, "b": 10.4, "c": 12.476, "beta": 111.87}, "sites": [["C", "4a", 0, 0.0195, 0], ["C", "4a", 0.0614, 0.2349, 0.9489], ["C", "4a", 0.16, 0.1932, 0.7967], ["C", "4a", 0.1673, 0.1805, 0.9098], ["C", "4a", 0.2405, 0.4687, 0.3072], ["C", "4a", 0.2474, 0.3917, 0.49], ["C", "4a", 0.2592, 0.1438, 0.7613], ["C", "4a", 0.281, 0.1182, 0.9866], ["C", "4a", 0.3542, 0.293, 0.4877], ["C", "4a", 0.3706, 0.0801, 0.8381], ["C", "4a", 0.3636, 0.3862, 0.3118], ["C", "4a", 0.3802, 0.0683, 0.9512], ["C", "4a", 0.3799, 0.4278, 0.9804], ["H", "4a", 0.0163, 0.3207, 0.8998], ["H", "4a", 0.0516, 0.0461, 0.0905], ["H", "4a", 0.0699, 0.021, 0.4637], ["H", "4a", 0.1051, 0.2592, 0.0404], ["H", "4a", 0.1477, 0.3467, 0.454], ["H", "4a", 0.1475, 0.4134, 0.2664], ["H", "4a", 0.2367, 0.4446, 0.7567], ["H", "4a", 0.2675, 0.4212, 0.5788], ["H", "4a", 0.3069, 0.2118, 0.4317], ["H", "4a", 0.3322, 0.294, 0.2683], ["H", "4a", 0.3835, 0.3902, 0.0633], ["H", "4a", 0.3869, 0.3478, 0.9263], ["H", "4a", 0.4175, 0.2616, 0.5744], ["H", "4a", 0.4299, 0.4384, 0.2779], ["H", "4a", 0.4487, 0.0429, 0.8103], ["N", "4a", 0.2497, 0.493, 0.9229], ["N", "4a", 0.4463, 0.3567, 0.4364], ["Br", "4a", 0.0616, 0.1572, 0.2776], ["F", "4a", 0.0548, 0.2556, 0.7191], ["F", "4a", 0.2449, 0.1588, 0.651], ["F", "4a", 0.297, 0.107, 0.0979], ["F", "4a", 0.4867, 0.0086, 0.0296]], "relaxed_in": "r²SCAN+rVV10", "starting_structure": "a measured one from the Crystallography Open Database"}, "values": {"electron_mass_mₑ": 5.0, "electron_masses_by_direction_mₑ": {"along a": 2.8, "along b": 4.1, "normal to the ab plane": "over 50"}, "electron_density_of_states_mass_mₑ": 8.3, "effective_density_of_conduction_states_at_300_K_per_cm3": 6e+20, "conduction_bottom_at": "zone-boundary point k = (0.5, 0.5, −0.5)", "distance_to_the_next_conduction_band_eV": 0.0, "hole_mass_mₑ": 21, "hole_masses_by_direction_mₑ": {"along a": 15, "along b": 21, "normal to the ab plane": 36}, "hole_density_of_states_mass_mₑ": 14, "effective_density_of_valence_states_at_300_K_per_cm3": 1.3e+21, "valence_top_at": "zone-boundary point k = (0.5, 0.5, 0)", "distance_to_the_next_valence_band_eV": 0.0}, "ground_state": {"method": "r²SCAN+rVV10", "program": "dft", "energy_above_hull_meV_per_atom": 299, "magnetic_order": "none"}, "notes_on_the_results": {"notes": ["The conduction band comes within 0.02 eV of its bottom at the zone-boundary point k = (0.5, 0.5, 0) too.", "Electrons, whose edge lies at the zone-boundary point k = (0.5, 0.5, −0.5): 2.80 mₑ along a, 4.08 along b and 710 normal to the ab plane, with a harmonic mean of 4.97. Their band comes within 0.02 eV of that edge at the zone-boundary point k = (0.5, 0.5, 0), where the gap counts as direct. Their density-of-states mass, with all bands and valleys, is 8.27 mₑ. At the edge's own wavevector, the next band lies 0.16 eV higher. Among the states within 0.1 eV of the edge, that vertical distance falls to zero.", "The remaining notes are on the crystal's structure and ground state.", "Its volume ends 5% smaller than in the measured structure from which it began. The calculation leaves out thermal and zero-point expansion."], "on_the_method": {"known_error": "We have no test on crystals of molecules or on bands as narrow as its electrons' and holes', whose masses depend strongly on the functional, and whose real carriers often hop as small polarons."}}, "run_times": {"this_property": ["r²SCAN+rVV10 single point with band energies, 5 runs (70 atoms, 18 k-points): from 44 s (bands at 32 k-points) to 3.4 min (bands at 320 k-points) on 16 vCPUs, summing to 9.7 min.", "BoltzTraP2, band interpolation and Boltzmann transport (70 atoms, 10 bands, 300 irreducible k-points): 4 s on 4 vCPUs (AMD EPYC).", "Together these used 2.6 vCPU-hours."]}}